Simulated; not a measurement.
{"formula": "ZnInGaO4", "crystal": "ordered InGaZnO4", "space_group": "R3m", "property": "how much a point defect lowers the lattice thermal conductivity", "of": {"defect": "As on Ga's site", "site": "3a (0, 0, 0.4313)", "charge": 0, "unpaired_electrons": 0, "guest's_distance_from_that_site_in_r²SCAN_Å": 0.08, "masses_amu": {"As": 74.9, "Ga": 69.7}, "1e20_per_cm3_as_percent_of_the_atoms": 0.12}, "series": ["Defects on Ga's site in ordered InGaZnO4, at a charge of 0, as scatterers of heat", "As on Ga's site in ordered InGaZnO4, at each charge, as a scatterer of heat", "As on Ga's site in different crystals, at a charge of 0, as a scatterer of heat"], "method": {"programs": "VASP 6.6.1 for the forces, phono3py 4.13 for three-phonon scattering and the Boltzmann equation, FourPhonon 1.3 for four-phonon scattering, and our own scripts for the sum over the three lowest branches, isotope scattering (by Tamura's formula), relaxations, force constants and T-matrix", "steps": ["The defect's spin and starting structure were taken from a separate search of ours in VASP, among several structures.", "It was relaxed in r²SCAN in supercells of 63 and 175 sites, and from r²SCAN's structure in HSE06 and in PBEsol in 63, each at that method's own lattice constants. Its distances and stretching constants are given for the large supercell in r²SCAN, and for the small one in the other two.", "In each of those, force constants were calculated for the guest and its first neighbours, and for any far-moved or spin-bearing atoms and their neighbours, by moves of ±0.02 Å, with symmetry used for equivalent atoms. In r²SCAN's small supercell that was done for the nearest 15 atoms, out to about the second neighbours, and every method takes the outer ones' part from there. HSE06 and PBEsol take the change from the small supercell to the large one from r²SCAN. Further out, to about 9 Å, the change in the force constants comes from the defect's strain and the pure crystal's third-order constants.", "Each phonon's rate of scattering is the T-matrix's, which holds to all orders for one defect in an endless crystal (after Mingo and others, 2010). It's averaged over the defect's orientations, multiplied by the concentration, and added to the phonon's other rates. A rate that is given for a frequency is a weighted mean over the phonons within about 12% of it, each scaled to it as the fourth power (or within about 20% and as the square, for the pure crystal's). So near a sharp resonance it can be far from the rate at that very frequency. Mass and bonds interfere, so their separate parts don't add up to the whole. A resonance here is a frequency at which one scattering channel's phase shift rises through an odd multiple of π/2, where that channel scatters as strongly as it can. It may be sharp or very broad, and is counted only if the shift goes on by at least 0.1π before it falls back. The shifts are found with the crystal's spectrum smoothed over about 0.2% of its highest frequency, so a resonance that needs a sharper feature of that spectrum, such as a flat band's edge, isn't counted. In 200 tests on coarser grids of frequencies and wavevectors, 96% gave the same result within 3%. In the others the lowest resonance moved by up to 60%, or was found on only one grid.", "The pure crystal was relaxed in each method, at 0 K and with no thermal expansion. HSE06's was relaxed in r²SCAN with the hybrid's change in the forces and stress added, as found in a supercell of 63 atoms.", "Its harmonic force constants come from moving each atom by ±0.02 Å, in r²SCAN in a supercell of 224 atoms. HSE06's and PBEsol's are those, plus the method's own difference from r²SCAN in 63 atoms. Each supercell has one k-point, away from Γ, and a cutoff of 420 eV. The dipoles' long-range part has VASP's Born charges in PBEsol, and the electronic permittivity in r²SCAN from our DFT code. It's multiplied by 1.07 in HSE06 and 0.89 in PBEsol, as fitted to their distant force constants.", "Its third- and fourth-order constants were fitted to the forces in small, randomly shaken supercells, in r²SCAN and in PBEsol. HSE06 has no fit of its own. It takes r²SCAN's, with the third order multiplied by 0.97, the ratio of the two methods' cubic forces in one shaken supercell.", "The conductivity is the lattice's alone, with three-phonon, four-phonon and natural isotope scattering, and is a mean over directions unless one is named. Relaxation times were summed over a mesh of 4,761 wavevectors, except in the three lowest branches, which our own script summed over 6,000 distinct ones that crowd towards Γ. There the three- and four-phonon rates are interpolated, with the three-phonon ones near Γ calculated on meshes two and four times as fine. For longer waves than were calculated, both are taken to fall as the square of the frequency. What the full solution of the Boltzmann equation adds to the relaxation times' result was taken from a mesh of 729 wavevectors, and the tunnelling between branches was added."], "known_error": "This method missed our pass mark against measurements at 300 K. For 11 impurities that give few free carriers, r²SCAN's added thermal resistivity is typically off by a factor of 1.6, either way, where the mark was 1.5. The worst three are off by 2.5 to 3, and the conductivity itself typically by 22%. Of 21 pairs of their samples that differ clearly, 15 are in the right order. A twelfth impurity gave no result. No oxide is in that check. The change in the force constants is cut off beyond the nearest atoms, in every method alike. Against r²SCAN's own forces for a frozen sound wave, on ten dopants, that put the bonds' part of the scattering off by about 10% in the middle of the acoustic band, and by a typical factor of 1.5 (2.7 at worst) at the lowest frequencies tested, either way. Against published calculations of 12 defects, r²SCAN's added resistivity is within 40% for nine. For three shallow dopants it's about two to four times smaller than theirs, which we haven't explained."}, "results": {"r²SCAN": {"mean_conductivity_at_300_K_W_per_m_K": {"pure": 24.6, "1e17 per cm³": 24.6, "1e18 per cm³": 24.4, "1e19 per cm³": 22.7, "1e20 per cm³": 16.9, "1e21 per cm³": 9.01}, "defects_per_cm3_that_lower_it_by": {"a tenth": 1.4e+19, "half": 3.7e+20}, "with_1e20_defects_per_cm3": {"fall_at_300_K_percent": 31, "added_thermal_resistivity_at_300_K_m_K_per_kW": 18, "conductivity_at_300_K_with_part_of_the_scattering_W_per_m_K": {"the change of mass alone": 24.6, "the change of the bonds alone": 17.0}, "other_conductivities_W_per_m_K": {"across c, at 300 K": {"pure": 27.8, "with_defects": 18.5}, "along c, at 300 K": {"pure": 18.2, "with_defects": 13.8}, "at 200 K": {"pure": 43.5, "with_defects": 26.0}, "at 400 K": {"pure": 17.2, "with_defects": 12.8}, "at 600 K": {"pure": 10.6, "with_defects": 8.56}, "with boundaries that limit free paths to 20 nm, at 300 K": {"pure": 5.76, "with_defects": 4.63}, "with boundaries that limit free paths to 100 nm, at 300 K": {"pure": 10.4, "with_defects": 7.13}, "with boundaries that limit free paths to 1000 nm, at 300 K": {"pure": 17.0, "with_defects": 10.7}}, "below_which_half_of_the_heat_is_carried_by_relaxation_times_at_300_K": {"frequency_THz": {"pure": 1.7}, "free_path_nm": {"pure": 180}}, "mean_scattering_rates_of_phonons_at_300_K_per_ns": {"0.5 THz": {"by_the_defects": 0.088, "by_their_mass_alone": 3.3e-05, "by_their_bonds_alone": 0.088, "in_the_pure_crystal": 1.8}, "1 THz": {"by_the_defects": 2.3, "by_their_mass_alone": 0.00054, "by_their_bonds_alone": 2.2, "in_the_pure_crystal": 8.0}, "1.5 THz": {"by_the_defects": 42, "by_their_mass_alone": 0.0031, "by_their_bonds_alone": 40, "in_the_pure_crystal": 21}, "2 THz": {"by_the_defects": 150, "by_their_mass_alone": 0.0084, "by_their_bonds_alone": 150, "in_the_pure_crystal": 37}, "3 THz": {"by_the_defects": 66, "by_their_mass_alone": 0.017, "by_their_bonds_alone": 68, "in_the_pure_crystal": 130}, "4 THz": {"by_the_defects": 58, "by_their_mass_alone": 0.12, "by_their_bonds_alone": 59, "in_the_pure_crystal": 170}}}, "lowest_resonance": {"frequency_THz": 1.8}, "the_guest's_neighbours": [{"to": "2 O", "distance_Å": 1.93, "stretching_constant_eV_per_Å2": 6.1}, {"to": "1 O", "distance_Å": 1.98, "stretching_constant_eV_per_Å2": 2.5}, {"to": "1 O", "distance_Å": 2.13, "stretching_constant_eV_per_Å2": -0.6}, {"to": "1 O", "distance_Å": 2.25, "stretching_constant_eV_per_Å2": 1.0}], "Ga's_neighbours_in_the_pure_crystal": [{"to": "3 O", "distance_Å": 1.92, "stretching_constant_eV_per_Å2": 7.7}, {"to": "1 O", "distance_Å": 1.95, "stretching_constant_eV_per_Å2": 5.6}, {"to": "1 O", "distance_Å": 1.97, "stretching_constant_eV_per_Å2": 5.3}], "principal_stiffnesses_against_moving_that_atom_alone_eV_per_Å2": {"As": [11.7, 14.5, 17.1], "Ga in the pure crystal": [17.6, 20.7, 20.7]}}, "HSE06": {"mean_conductivity_at_300_K_W_per_m_K": {"pure": 25.5, "1e17 per cm³": 25.5, "1e18 per cm³": 25.3, "1e19 per cm³": 23.7, "1e20 per cm³": 17.8, "1e21 per cm³": 9.58}, "defects_per_cm3_that_lower_it_by": {"a tenth": 1.5e+19, "half": 4e+20}, "with_1e20_defects_per_cm3": {"fall_at_300_K_percent": 30, "added_thermal_resistivity_at_300_K_m_K_per_kW": 17, "conductivity_at_300_K_with_part_of_the_scattering_W_per_m_K": {"the change of mass alone": 25.5, "the change of the bonds alone": 17.8}, "other_conductivities_W_per_m_K": {"across c, at 300 K": {"pure": 28.7, "with_defects": 19.3}, "along c, at 300 K": {"pure": 19.1, "with_defects": 14.8}, "at 200 K": {"pure": 44.8, "with_defects": 27.3}, "at 400 K": {"pure": 17.8, "with_defects": 13.3}, "at 600 K": {"pure": 11.0, "with_defects": 8.97}, "with boundaries that limit free paths to 20 nm, at 300 K": {"pure": 5.88, "with_defects": 4.69}, "with boundaries that limit free paths to 100 nm, at 300 K": {"pure": 10.7, "with_defects": 7.28}, "with boundaries that limit free paths to 1000 nm, at 300 K": {"pure": 17.4, "with_defects": 11.0}}, "below_which_half_of_the_heat_is_carried_by_relaxation_times_at_300_K": {"frequency_THz": {"pure": 1.7}, "free_path_nm": {"pure": 180}}, "mean_scattering_rates_of_phonons_at_300_K_per_ns": {"0.5 THz": {"by_the_defects": 0.073, "by_their_mass_alone": 3.1e-05, "by_their_bonds_alone": 0.073, "in_the_pure_crystal": 1.7}, "1 THz": {"by_the_defects": 1.6, "by_their_mass_alone": 0.0005, "by_their_bonds_alone": 1.6, "in_the_pure_crystal": 8.2}, "1.5 THz": {"by_the_defects": 19, "by_their_mass_alone": 0.0029, "by_their_bonds_alone": 17, "in_the_pure_crystal": 20}, "2 THz": {"by_the_defects": 180, "by_their_mass_alone": 0.0078, "by_their_bonds_alone": 170, "in_the_pure_crystal": 35}, "3 THz": {"by_the_defects": 58, "by_their_mass_alone": 0.013, "by_their_bonds_alone": 59, "in_the_pure_crystal": 120}, "4 THz": {"by_the_defects": 64, "by_their_mass_alone": 0.12, "by_their_bonds_alone": 64, "in_the_pure_crystal": 170}}}, "lowest_resonance": {"frequency_THz": 2.0}, "the_guest's_neighbours": [{"to": "2 O", "distance_Å": 1.9, "stretching_constant_eV_per_Å2": 8.1}, {"to": "1 O"}, {"to": "1 O", "stretching_constant_eV_per_Å2": -0.6}, {"to": "1 O", "distance_Å": 2.28, "stretching_constant_eV_per_Å2": 0.6}], "Ga's_neighbours_in_the_pure_crystal": [{"to": "3 O", "distance_Å": 1.91, "stretching_constant_eV_per_Å2": 7.0}, {"to": "2 O", "distance_Å": 1.96, "stretching_constant_eV_per_Å2": 4.8}], "principal_stiffnesses_against_moving_that_atom_alone_eV_per_Å2": {"As": [12.0, 16.4, 19.9], "Ga in the pure crystal": [17.0, 20.2, 20.2]}}, "PBEsol": {"mean_conductivity_at_300_K_W_per_m_K": {"pure": 23.3, "1e17 per cm³": 23.3, "1e18 per cm³": 23.2, "1e19 per cm³": 22.0, "1e20 per cm³": 17.4, "1e21 per cm³": 9.91}, "defects_per_cm3_that_lower_it_by": {"a tenth": 2.2e+19, "half": 5.8e+20}, "with_1e20_defects_per_cm3": {"fall_at_300_K_percent": 25, "added_thermal_resistivity_at_300_K_m_K_per_kW": 15, "conductivity_at_300_K_with_part_of_the_scattering_W_per_m_K": {"the change of mass alone": 23.3, "the change of the bonds alone": 17.5}, "other_conductivities_W_per_m_K": {"across c, at 300 K": {"pure": 26.2, "with_defects": 18.9}, "along c, at 300 K": {"pure": 17.5, "with_defects": 14.5}, "at 200 K": {"pure": 41.0, "with_defects": 27.3}, "at 400 K": {"pure": 16.3, "with_defects": 13.0}, "at 600 K": {"pure": 10.2, "with_defects": 8.66}, "with boundaries that limit free paths to 20 nm, at 300 K": {"pure": 5.48, "with_defects": 4.54}, "with boundaries that limit free paths to 100 nm, at 300 K": {"pure": 9.81, "with_defects": 7.2}, "with boundaries that limit free paths to 1000 nm, at 300 K": {"pure": 16.0, "with_defects": 11.1}}, "below_which_half_of_the_heat_is_carried_by_relaxation_times_at_300_K": {"frequency_THz": {"pure": 1.6}, "free_path_nm": {"pure": 190}}, "mean_scattering_rates_of_phonons_at_300_K_per_ns": {"0.5 THz": {"by_the_defects": 0.079, "by_their_mass_alone": 3.6e-05, "by_their_bonds_alone": 0.079, "in_the_pure_crystal": 1.9}, "1 THz": {"by_the_defects": 1.6, "by_their_mass_alone": 0.00059, "by_their_bonds_alone": 1.6, "in_the_pure_crystal": 8.4}, "1.5 THz": {"by_the_defects": 17, "by_their_mass_alone": 0.0034, "by_their_bonds_alone": 16, "in_the_pure_crystal": 22}, "2 THz": {"by_the_defects": 120, "by_their_mass_alone": 0.009, "by_their_bonds_alone": 120, "in_the_pure_crystal": 40}, "3 THz": {"by_the_defects": 73, "by_their_mass_alone": 0.022, "by_their_bonds_alone": 71, "in_the_pure_crystal": 120}, "4 THz": {"by_the_defects": 51, "by_their_mass_alone": 0.2, "by_their_bonds_alone": 51, "in_the_pure_crystal": 190}}}, "lowest_resonance": {"frequency_THz": 2.2}, "the_guest's_neighbours": [{"to": "2 O", "distance_Å": 1.99, "stretching_constant_eV_per_Å2": 4.6}, {"to": "1 O", "distance_Å": 2.04, "stretching_constant_eV_per_Å2": 3.3}, {"to": "1 O", "distance_Å": 2.05, "stretching_constant_eV_per_Å2": 0.8}, {"to": "1 O", "distance_Å": 2.05, "stretching_constant_eV_per_Å2": 1.4}], "Ga's_neighbours_in_the_pure_crystal": [{"to": "3 O", "distance_Å": 1.91, "stretching_constant_eV_per_Å2": 6.9}, {"to": "1 O", "distance_Å": 1.96, "stretching_constant_eV_per_Å2": 5.1}, {"to": "1 O", "distance_Å": 1.97, "stretching_constant_eV_per_Å2": 4.8}], "principal_stiffnesses_against_moving_that_atom_alone_eV_per_Å2": {"As": [12.5, 14.3, 15.0], "Ga in the pure crystal": [16.3, 19.0, 19.0]}}}, "structure": {"host": {"cell_in_Å": {"r²SCAN": {"a": 3.317, "c": 25.809}, "HSE06": {"a": 3.313, "c": 25.837}, "PBEsol": {"a": 3.317, "c": 25.791}}, "sites_in_r²SCAN": [["Zn", "3a", 0.0, 0.0, -0.0004], ["In", "3a", 0.0, 0.0, 0.2153], ["Ga", "3a", 0.0, 0.0, 0.4313], ["O", "3a", 0.0, 0.0, 0.0973], ["O", "3a", 0.0, 0.0, 0.3548], ["O", "3a", 0.0, 0.0, 0.507], ["O", "3a", 0.0, 0.0, 0.9232]], "starting_structure": "a calculated one from the Materials Project"}, "the_guest's_place_in_r²SCAN_as_fractions_of_the_cell": [0.014, 0.008, 0.429], "nearby_atoms_in_r²SCAN_in_Å_from_the_guest_with_x_along_a_and_y_in_the_plane_of_a_and_b": [["As", 0.0, 0.0, 0.0], ["O", -1.72, 0.88, 0.02], ["O", -0.09, -1.93, 0.02], ["O", -0.04, -0.03, -1.98], ["O", -0.05, -0.03, 2.13], ["O", 1.95, 1.12, -0.07], ["Zn", 1.73, 0.99, -2.42], ["Zn", -1.73, 0.94, -2.5], ["Zn", -0.05, -1.98, -2.5], ["Ga", -1.68, 2.85, 0.07], ["Ga", 1.63, -2.89, 0.07], ["Ga", 1.68, 2.93, 0.05], ["Ga", 3.39, -0.02, 0.05], ["Ga", -3.39, -0.05, 0.07], ["Ga", -1.73, -2.92, 0.07]]}, "notes": {"on all the methods": ["These values are for this defect alone, spread at random, with no clusters or precipitates. The higher concentrations may be far more than the crystal can dissolve.", "Spin–orbit coupling is left out.", "In r²SCAN, the added resistivity at 1e20 per cm³ changes by 0.17% without the finest mesh of wavevectors, by relaxation times, and by 1.3% if the second neighbours' own force constants come from the strain alone.", "The real material's atoms are disordered, which scatters phonons strongly. This ordered model conducts much better, so a defect lowers its conductivity by a larger share.", "The pure crystal's own force constants and scattering rates were calculated once beforehand, in 1,491 core-hours, which the runs below leave out."], "on r²SCAN": ["An atom beside the defect is held so loosely that it would move by 0.18 Å (root mean square) along its softest direction at 300 K, against 0.09 Å in the pure crystal. Harmonic force constants describe that poorly, so these values are rough."]}, "run_times": ["r²SCAN relaxation in VASP, 2 runs (63 atoms): 598 to 1,554 s each on 16 vCPUs (AMD EPYC, Intel Xeon).", "r²SCAN force constants in VASP, 2 runs (63 atoms): 2,412 to 2,596 s each on 16 vCPUs (Intel Xeon).", "the change in the force constants, and the supercell's stability, 5 runs: 2 to 3 s each on 4 vCPUs (AMD EPYC).", "r²SCAN relaxation in VASP, 2 runs (175 atoms): 1,551 to 1,825 s each on 32 vCPUs (AMD EPYC).", "r²SCAN force constants in VASP, 9 runs (175 atoms): 1,834 to 5,766 s each on 32 vCPUs (AMD EPYC, Intel Xeon).", "the T-matrix, and the Boltzmann equation in phono3py, 3 runs: 244 to 297 s each on 16 vCPUs (AMD EPYC).", "the scattering's phase shifts, for any resonances, 3 runs: 66 to 91 s each on 16 vCPUs (AMD EPYC, Intel Xeon).", "HSE06 relaxation in VASP (63 atoms): 1,416 s on 16 vCPUs (AMD EPYC).", "HSE06 force constants in VASP, 7 runs (63 atoms): 1,382 to 2,674 s each on 16 vCPUs (AMD EPYC, Intel Xeon).", "PBEsol relaxation in VASP (63 atoms): 515 s on 16 vCPUs (AMD EPYC).", "PBEsol force constants in VASP (63 atoms): 1,738 s on 16 vCPUs (AMD EPYC)."]}